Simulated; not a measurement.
{"formula": "KNbS2", "space_group": "P6_3/mmc", "property": "surface energy and band edges", "of": {"face": "(1 1 -2 8)", "termination": "S, with KNb at 1.02 Å beneath it as cut"}, "method": {"name": "r²SCAN on a slab", "program": "dft"}, "notes": ["The cut isn't flat, but goes round some atoms.", "The slab is bare and stoichiometric. A learned potential (PET-OMat) chose its cut and starting positions, from which r²SCAN relaxed it."], "caution": "Some of these results are doubtful; see the notes after them.", "structure": {"cell": {"a": 3.463, "c": 15.542}, "sites": [["K", "2a", 0, 0, 0], ["Nb", "2b", 0, 0, 0.25], ["S", "4f", "1/3", "2/3", 0.1512]], "relaxed_in": "r²SCAN", "starting_structure": "a calculated one from the Materials Project", "slab": {"atoms": 64, "thickness_A": 10.3, "surface_cell": {"a": 6.0, "b": 20.82, "gamma": 90.0}}}, "values": {"surface_energy_J_per_m2": null, "ionisation_energy_eV": null, "electron_affinity_eV": null}, "ground_state": {"method": "r²SCAN", "program": "dft", "energy_above_hull_meV_per_atom": 0, "magnetic_order": "none"}, "notes_on_the_results": {"notes": ["Those differ slightly, which adds to the error of any difference between the runs, and can by itself fail a check.", "More than 3.5 Å below the face, neighbouring atoms move 1.2 Å against each other as the slab relaxes, so it may no longer be a piece of this crystal. So its figures are unreliable, and none is given as a value.", "The cut breaks 19.2 K–S (3.09 Å) and 6.4 Nb–S (2.52 Å) bonds per nm², besides 6.4 Nb–Nb (3.46 Å) contacts, for the two new faces together.", "The remaining notes are on the crystal's structure and ground state.", "At its size, the gap in r²SCAN is typically 20 to 40% too narrow, by our tests, and can be under half the real one."], "on_the_method": {"known_error": "None applies, since it gives no value."}}, "run_times": {"this_property": ["The learned potential PET-OMat, first guess at the structure, which DFT may not use (8 atoms): 8 s on 4 vCPUs (AMD EPYC).", "The learned potential PET-OMat, screening and relaxations of candidate slabs, 3 runs (at most 128 atoms): from 49 s (1 face) to 5.8 min (14 faces) on 16 vCPUs (Intel Xeon), summing to 8.5 min.", "r²SCAN relaxation in a fixed cell, 9 runs (cell with vacuum): from 9 s (16 atoms, 15 k-points, 4 steps) to 56 s (48 atoms, 33 k-points, 5 steps) on 16 vCPUs (AMD EPYC), summing to 4.8 min.", "r²SCAN single point, 2 runs (16 atoms, cell with vacuum): 14 s (15 k-points) and 25 s (45 k-points) on 4 vCPUs (AMD EPYC).", "r²SCAN single point (32 atoms, 45 k-points, cell with vacuum): 28 s on 16 vCPUs (AMD EPYC).", "r²SCAN single point, 5 runs: from 12 s (16 atoms, 135 k-points) to 44 s (8 atoms, 1,408 k-points) on 4 vCPUs (AMD EPYC), summing to 2.5 min.", "r²SCAN single point, 5 runs (cell with vacuum): from 30 s (64 atoms, 10 k-points) to 65 s (48 atoms, 64 k-points) on 16 vCPUs (AMD EPYC), summing to 4.0 min.", "r²SCAN single point with band energies (32 atoms, 45 k-points, bands at 37 k-points, cell with vacuum): 43 s on 16 vCPUs (AMD EPYC).", "HSE06 single point with band energies (8 atoms, 128 k-points, bands at 5 k-points): 21 s on 16 vCPUs (AMD EPYC).", "r²SCAN single point with band energies, 2 runs (8 atoms, bands at 1 k-point): 5 s (72 k-points) and 6 s (128 k-points) on 4 vCPUs (AMD EPYC).", "HSE06 single point (16 atoms, 15 k-points, cell with vacuum): 71 s on 16 vCPUs (AMD EPYC).", "HSE06 single point, 2 runs (32 atoms, 12 k-points, cell with vacuum): 86 s to 2.1 min each on 16 vCPUs (AMD EPYC).", "Together these used 6.5 vCPU-hours.", "These runs were for 4 cuts of its faces together."]}}